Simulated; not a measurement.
{"formula": "Hf2TiPt9", "space_group": "P4/mmm", "property": "electric field gradients and quadrupole couplings", "method": {"name": "r²SCAN", "program": "dft", "known_error": "These runs use's own PAW data, which differ from the ground state's."}, "notes": ["The gradients are for atoms at rest. Vzz is the tensor's principal value of largest size. A coupling is the size of eQVzz/h, for the isotope's tabulated quadrupole moment Q (Stone, IAEA, INDC(NDS)-0833, 2021). A site's number counts its element's sites in the structure's order.", "Spin–orbit coupling is left out, which can move the gradients at and beside Hf and Pt. In our tests it moved some heavy elements' by next to nothing, and Bi's in Bi₂Se₃ by over half."], "caution": "Some of these results are doubtful; see the notes after them.", "structure": {"cell": {"a": 3.979, "c": 11.937}, "sites": [["Hf", "2g", 0, 0, 0.3307], ["Ti", "1a", 0, 0, 0], ["Pt", "1c", 0.5, 0.5, 0], ["Pt", "2e", 0, 0.5, 0.5], ["Pt", "2h", 0.5, 0.5, 0.331], ["Pt", "4i", 0, 0.5, 0.1615]], "relaxed_in": "r²SCAN", "starting_structure": "a calculated one from the Alexandria database"}, "values": {"sites": {"Hf": {"Vzz_1e21_V_per_m2": 0.08, "asymmetry": 0.0, "isotope": "177Hf", "quadrupole_coupling_size_MHz": 6.67, "highest_NQR_line_MHz": 1.43}, "Ti": {"Vzz_1e21_V_per_m2": 0.25, "asymmetry": 0.0, "isotope": "49Ti", "quadrupole_coupling_size_MHz": 1.47, "highest_NQR_line_MHz": 0.316}, "Pt1": {"Vzz_1e21_V_per_m2": -8.92, "asymmetry": 0.0, "Vzz_axis": "along c"}, "Pt2": {"Vzz_1e21_V_per_m2": -10.2, "asymmetry": 0.19, "Vzz_axis": "at right angles to c"}, "Pt3": {"Vzz_1e21_V_per_m2": -10.4, "asymmetry": 0.0, "Vzz_axis": "along c"}, "Pt4": {"Vzz_1e21_V_per_m2": -9.77, "asymmetry": 0.09, "Vzz_axis": "at right angles to c"}}}, "ground_state": {"method": "r²SCAN", "program": "dft", "energy_above_hull_meV_per_atom": 8, "magnetic_order": "none"}, "notes_on_the_results": {"notes": ["By Löwdin's projections in the DFT code, Pt2's d orbitals hold 8.98 electrons, and dxy + dx²−y² − (dxz + dyz)/2 − dz² is −0.03, with z along the axis of Vzz; Pt3's d orbitals hold 8.98 electrons, and dxy + dx²−y² − (dxz + dyz)/2 − dz² is −0.02, with z along the axis of Vzz; Pt4's d orbitals hold 8.98 electrons, and dxy + dx²−y² − (dxz + dyz)/2 − dz² is −0.02, with z along the axis of Vzz. These counts move charge from anions to cations, so they compare only between sites with like neighbours, and to about 0.03 electron. A positive imbalance makes Vzz more positive, but uneven p orbitals, which aren't counted, often outweigh it.", "The gradient at Pt1, Pt2, Pt3 and Pt4 is what is left of large parts that cancel.", "At Hf and Ti, a coarser mesh of k-points may change the gradient by up to a quarter, or by 0.04 × 10²¹ V/m² where it is small.", "We haven't compared a gradient at Pt1, Pt2, Pt3 and Pt4 with measurement, so the known error doesn't cover it."]}, "run_times": {"this_property": ["r²SCAN single point with electric field gradients (12 atoms, 972 k-points): 74 s on 4 vCPUs (Intel Xeon).", "r²SCAN single point with electric field gradients on a coarser k-mesh as a check (12 atoms, 486 k-points): 84 s on 4 vCPUs (Intel Xeon).", "r²SCAN single point (12 atoms, 486 k-points): 40 s on 4 vCPUs (AMD EPYC).", "Together these used 13 vCPU-minutes."]}}